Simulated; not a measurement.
{"formula": "RaAgTeF", "space_group": "P4/nmm", "property": "spin–orbit splittings at the band edges", "method": {"name": "r²SCAN with spin–orbit coupling", "program": "dft", "known_error": "In our tests on 11 semiconductors with no atom heavier than tellurium, r²SCAN's split-off energies were typically 5% under the measured ones (in Carrier and Wei, arXiv:cond-mat/0403409), while its gaps are usually too narrow, and its spin splittings have had only one test against measurement (Sakano et al., arXiv:1205.3005)."}, "notes": ["The bands, and so the gap, were made self-consistent with spin–orbit coupling, with no atom moved.", "The crystal has an inversion, which with time reversal keeps every level twofold, so no band's spins are split.", "The remaining notes are on the crystal's structure and ground state.", "Nearly all the compounds of Ra from which the hull is built are copies of like elements' compounds, so a missing competing phase is likelier than usual.", "r²SCAN+rVV10 puts Cu's and Ag's filled d levels too high, so such a compound's gap is typically 0.6 to 1.1 eV too narrow, and can close.", "With spin–orbit coupling a gap in r²SCAN+rVV10 is usually too narrow, so it needn't be nearer the real one than the gap without."], "caution": "Some of these results are doubtful; see the notes after them.", "values": {"r²SCAN_gap_without_the_coupling_eV": 1.86, "r²SCAN_gap_with_the_coupling_eV": 1.62, "valence_top_at": "Γ", "conduction_bottom_at": "Γ", "valence_spin_splitting_meV": 0, "valence_spin_splitting_coefficient_α_eV_Å": 0, "conduction_spin_splitting_meV": 0, "conduction_spin_splitting_coefficient_α_eV_Å": 0}, "structure": {"origin_choice": 2, "cell": {"a": 4.636, "c": 9.615}, "sites": [["Ag", "2a", 0.75, 0.25, 0], ["Ra", "2c", 0.25, 0.25, 0.3491], ["Te", "2c", 0.25, 0.25, 0.8204], ["F", "2b", 0.75, 0.25, 0.5]], "relaxed_in": "r²SCAN+rVV10", "starting_structure": "a guess, made by putting other elements into another crystal's structure, with its cell estimated from like compounds, by learned potentials and a fit to DFT's volumes"}, "ground_state": {"method": "r²SCAN+rVV10", "program": "dft", "energy_above_hull_meV_per_atom": 0, "magnetic_order": "none"}, "notes_on_the_results": {"notes": ["Without the coupling, the valence edge at Γ has three levels within 701 meV. With it, the second pair of levels there lies 362 meV lower than the first, and the third 1.06 eV lower. The closest fit to one threefold level has a split-off energy of 621 meV. That doesn't count as a value, since levels so far apart may be unrelated, and fit by chance.", "Without the coupling, the conduction edge isn't a threefold level that lies clear of the other bands, so it gets no split-off energy."]}, "run_times": {"this_property": ["r²SCAN single point, 2 runs (8 atoms): 10 s (75 k-points) and 14 s (192 k-points) on 4 vCPUs.", "r²SCAN single point with band energies, 2 runs (8 atoms, 75 k-points): 7 s (bands at 3 k-points) and 23 s (bands at 58 k-points) on 4 vCPUs.", "r²SCAN+SOC single point with band energies (8 atoms, 75 k-points, with a search for the band edges over many further k-points): 63 s on 16 vCPUs (AMD EPYC).", "Together these used 20 vCPU-minutes."]}}